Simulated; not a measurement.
{"formula": "Rb3Cu2F7", "space_group": "I4/mmm", "property": "Bader charges", "method": {"name": "r²SCAN+U (U = 3 eV on Cu), with Bader's analysis of the density", "program": "our DFT code", "known_error": "In our tests on over 100 crystals, our DFT code's and VASP's mean charges of an element differed by 0.01 e in the median, and by about 0.3 e at most, in perchlorates, where our DFT code's match a calculation with all the electrons."}, "notes": ["A Bader charge is not an oxidation state: in a salt it's usually smaller, and in an alloy it also counts how the atoms share the space.", "Our own script averages the atoms' charges, and gives any maximum of the density on a bond between two like atoms of a non-metal or metalloid to those atoms.", "The remaining notes are on the crystal's structure and ground state.", "In our tests on five chlorides and bromides, the gap in r²SCAN with a U was up to 1.5 eV too narrow. We have tested no fluoride, whose gap may be several eV too narrow.", "r²SCAN+U can choose the wrong magnetic order, or give one to a crystal that really has none."], "caution": "The crystal's structure or ground state is in some doubt; see the notes after the results.", "structure": {"cell": {"a": 4.211, "c": 21.021}, "sites": [["Rb", "2a", 0, 0, 0], ["Rb", "4e", 0, 0, 0.1819], ["Cu", "4e", 0, 0, 0.4071], ["F", "2b", 0, 0, 0.5], ["F", "4e", 0, 0, 0.317], ["F", "8g", 0, 0.5, 0.0929]], "relaxed_in": "r²SCAN+U (U = 3 eV on Cu)", "starting_structure": "a calculated one from the Alexandria database"}, "values": {"mean_charges_e": {"Rb": 0.9, "Cu": 1.44, "F": -0.8}, "mean_basin_volumes_Å3": {"Rb": 23.6, "Cu": 8.7, "F": 13.8}}, "ground_state": {"method": "r²SCAN+U", "program": "our DFT code", "energy_above_hull_meV_per_atom": 24, "magnetic_order": "antiferromagnetic"}, "notes_on_the_results": {"notes": ["The remaining notes are on the crystal's structure and ground state.", "In rougher runs, whose k-points may differ, another magnetic order lies only 2.8 meV per Cu above the one that is given, and has a gap in r²SCAN+U that is about 0.5 eV narrower."]}, "run_times": {"this_property": ["Our DFT code, r²SCAN+U single point with Bader charges (24 atoms, 100 k-points, spin-polarised): 18 s on 16 vCPUs (AMD EPYC)."]}}